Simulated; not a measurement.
{"formula": "Cd2Sn2SbP3", "space_group": "C2", "property": "self-trapping of a carrier as a small polaron", "of": {"carrier": "hole"}, "method": {"name": "r²SCAN+rVV10 supercell at one k-point, searched from several distortions in PBEsol, with the carrier's self-interaction avoided by taking its energy from an orbital of the distorted, neutral cell and its forces from a run with a twentieth of it", "program": "VASP 6.6.1, with our DFT code for the permittivities", "known_error": "In 34 cases in oxides and halides, of which only three were free holes, it agreed with measurement on whether a carrier traps itself."}, "notes": ["A starting distortion around a single atom was calculated for P and Sb, and for no other element.", "Only a few of the crystal's bonds and sites were distorted, so a trap elsewhere isn't ruled out.", "The values leave out spin–orbit coupling."], "caution": "The crystal's structure or ground state is in some doubt; see the notes after the results.", "values": {"trapping_energy_eV": 0.0}, "structure": {"cell": {"a": 13.273, "b": 6.029, "c": 6.097, "beta": 116.65}, "sites": [["Cd", "4c", 0.1358, 0, 0.8632], ["Sn", "4c", 0.1286, 0.5332, 0.3909], ["Sb", "2a", 0, 0.2603, 0], ["P", "2b", 0, 0.7672, 0.5], ["P", "4c", 0.2505, 0.2739, 0.7393]], "relaxed_in": "r²SCAN+rVV10", "starting_structure": "a calculated one from the Open Quantum Materials Database"}, "ground_state": {"method": "r²SCAN+rVV10", "program": "our DFT code", "energy_above_hull_meV_per_atom": 25, "magnetic_order": "none"}, "notes_on_the_results": {"notes": ["The supercell has 48 atoms, and its images lie 11.3 Å apart. In that cell, at one mean-value k-point, away from Γ, VASP relaxed three starting distortions with PBEsol, in which none bound the hole, and then the likeliest of them with r²SCAN+rVV10. In r²SCAN+rVV10, at that k-point, the undistorted cell's highest filled orbital is 45% on P, 29% on Sb, 14% on Cd and 12% on Sn, counting only what lies within spheres about the atoms.", "No self-trapped hole was found. From the likeliest starting structure it spread too far to count as localised in both functionals, even when the forces that it exerts on the atoms were artificially increased. So the trapping energy is given as 0. A large polaron, wider than the cell, isn't ruled out.", "The remaining notes are on the crystal's structure and ground state.", "In r²SCAN+rVV10, a gap as narrow as this crystal's is often half the real one, or less."]}, "run_times": {"this_property": ["Our DFT code, r²SCAN single point, 2 runs (8 atoms): 21 s (50 k-points) and 29 s (200 k-points) on 4 vCPUs.", "Our DFT code, r²SCAN single point with band energies, 2 runs (8 atoms, 120 k-points): 11 s (bands at 5 k-points) and 71 s (bands at 180 k-points) on 4 vCPUs.", "Our DFT code, r²SCAN DFPT permittivity and Born charges with their ground state (8 atoms, 48 k-points): 8.2 min on 4 vCPUs (Intel Xeon Platinum 8488C).", "Our DFT code, r²SCAN DFPT Γ-point phonons with their ground state (8 atoms, 48 k-points): 40 min on 4 vCPUs (Intel Xeon 6975P-C)."]}}